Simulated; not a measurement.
{"formula": "Ba2CuAgAs2", "space_group": "P-6m2", "property": "orbital make-up of the electronic states", "method": {"name": "r²SCAN+rVV10, with Löwdin's projections of the states", "program": "our DFT code", "known_error": "In our tests on 61 crystals, our DFT code and VASP agreed within 0.05 eV on a centre and 1 point on a share nine times in ten, but another choice of orbitals often changes a share by 10 to 60% of itself, and typically moves a centre by 0.1 eV, or by 0.3 for an early metal's d and 0.7 for a metal's p."}, "notes": ["Our DFT code projects the states on free atoms' orbitals, made orthogonal by Löwdin's method, and our own script averages over energy, so counts and shares are approximate.", "A shell's centre is the mean energy of the middle 80% of its filled states, over all its element's atoms, and its marks are the means around their 10% and 90% points. Its count includes its share of the bonds, so a formally empty shell has one too.", "Energies are from the valence-band top, and states are counted down to −12 eV, or −17 for Ba 5p, As 4s and As 4p. A shell may have gaps between its marks, so its centre is a mean and needn't be a level. Weight in a distant band can pull a mark far out, and the centre too.", "The shares of the highest filled and the lowest empty state are means over any states that are degenerate with them. Those within 0.3 eV can differ, since a flatter band nearby can outweigh that state.", "The rest of the states lies in shells that aren't named, such as most elements' outer s, or in no orbital, as between the atoms. Most metals' empty p shells aren't projected on, so their neighbours' counts and shares take in part of that weight.", "The empty d shell of Ba is projected on for the shares, and not for the counts.", "The d shell of Ba is wide enough to take in part of the neighbours' states, so its weight in the filled states can be too high.", "These states are calculated without spin–orbit coupling, which would split Ba 5p."], "caution": "The crystal's structure or ground state is in some doubt; see the notes after the results.", "structure": {"cell": {"a": 4.481, "c": 9.016}, "sites": [["Ba", "2g", 0, 0, 0.2475], ["Cu", "1c", "1/3", "2/3", 0], ["Ag", "1f", "2/3", "1/3", 0.5], ["As", "1d", "1/3", "2/3", 0.5], ["As", "1e", "2/3", "1/3", 0]], "relaxed_in": "r²SCAN+rVV10", "starting_structure": "a calculated one from the Open Quantum Materials Database"}, "values": {"filled_shells": {"Ba 5p": {"electrons_per_atom": 6.0, "centre_eV": -13.91, "lower_mark_eV": -14.2, "upper_mark_eV": -13.2}, "Cu 3d": {"electrons_per_atom": 9.8, "centre_eV": -3.04, "lower_mark_eV": -3.6, "upper_mark_eV": -2.1}, "Ag 4d": {"electrons_per_atom": 9.8, "centre_eV": -5.37, "lower_mark_eV": -5.9, "upper_mark_eV": -4.3}, "As 4s": {"electrons_per_atom": 1.8, "centre_eV": -10.79, "lower_mark_eV": -11.9, "upper_mark_eV": -8.2}, "As 4p": {"electrons_per_atom": 4.7, "centre_eV": -2.6, "lower_mark_eV": -5.2, "upper_mark_eV": -1.3}}, "shares_within_0.3_eV_of_the_valence_band_top_percent": {"As 4p": 65, "Ag 4d": 13, "Ba 5d": 12, "Cu 3d": 4, "the rest": 6}, "shares_within_0.3_eV_of_the_conduction_band_bottom_percent": {"Ba 5d": 78, "As 4p": 6, "Cu 3d": 1, "Ag 4d": 1, "the rest": 14}, "shares_of_the_highest_filled_state_percent": {"As 4p": 73, "Ag 4d": 12, "Cu 3d": 6, "Ba 5d": 3, "the rest": 7}, "shares_of_the_lowest_empty_state_percent": {"Ba 5d": 84, "As 4p": 3, "the rest": 13}}, "ground_state": {"method": "r²SCAN+rVV10", "program": "our DFT code", "energy_above_hull_meV_per_atom": 22, "magnetic_order": "none"}, "notes_on_the_results": {"notes": ["The highest energy at which Ba 5p holds most of the states is −13.65 eV, and the next band begins 2.15 eV above that.", "The remaining notes are on the crystal's structure and ground state.", "In r²SCAN+rVV10, a gap as narrow as this crystal's is often half the real one, or less."]}, "run_times": {"this_property": ["Our DFT code, r²SCAN+rVV10 single point with density of states, 2 runs (6 atoms, 256 k-points, 1,176-point k-mesh for the density of states): 16 to 17 s each on 16 vCPUs (AMD EPYC).", "Of these, the runs added for the analysis of the shells (methods run: r²SCAN+rVV10) used 4.5 vCPU-minutes.", "Of these, the runs added for the analysis of the band edges (methods run: r²SCAN+rVV10) used 4.3 vCPU-minutes.", "A calculation may also rest on runs that weren't added for it."]}}